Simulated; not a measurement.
{"formula": "Ca2U2O7", "space_group": "P-1", "property": "effective masses", "method": {"name": "r²SCAN+U without spin–orbit coupling or phonons, as the bare bands' conductivity masses, averaged over each edge's carriers at 300 K", "program": "The DFT code and BoltzTraP2 26.3.1"}, "notes": ["A carrier's mass is the harmonic mean over directions.", "The distance to the next band is the least at one k-point, among the states within 0.1 eV of the edge.", "A density-of-states mass is that of one band with both spins which would hold as many carriers.", "The moments are held in their order, which a real crystal may have lost at 300 K. Another order, even of nearly the same energy, can halve or double a heavy mass.", "Values are capped at 50 mₑ. A heavier mass is only rough, and the interpolation's noise can make it far too light.", "These masses can depend strongly on the U, and with the same U two codes differed by a quarter in one of our tests. Real carriers in such a crystal may hop as small polarons, which are left out.", "In reality an actinide's 5f bands are much changed by spin–orbit coupling and by correlation, which are left out, so the figures for any edge that is made of them are only a rough guide.", "Coordinates of k are in the reciprocal axes of the conventional cell.", "The remaining notes are on the crystal's structure and ground state.", "The ground state's moments on uranium are the spins alone, without the orbital moments that spin–orbit coupling brings. The real moments on uranium, and their order, may be quite different, or they may vanish.", "In our tests on UO₂, CeO₂ and CeF₃, the gap in r²SCAN+U was about 1 to 3 eV too narrow (against the measured gaps in Chen and Kaltsoyannis, J. Phys. Chem. C 126, 11426, 2022; Lukens et al., Chemical Science, 2023; and Itoh et al., Journal of Luminescence, 2009).", "With spin–orbit coupling a gap in r²SCAN+U is usually too narrow, so it needn't be nearer the real one than the gap without.", "r²SCAN+U can choose the wrong magnetic order, or give one to a crystal that really has none."], "caution": "Some of these results are doubtful; see the notes after them.", "structure": {"cell": {"a": 6.383, "b": 6.858, "c": 7.855, "alpha": 89.66, "beta": 72.17, "gamma": 79.62}, "sites": [["Ca", "2i", 0.469, 0.2577, 0.3802], ["Ca", "2i", 0.4931, 0.2356, 0.8769], ["U", "1a", 0, 0, 0], ["U", "1b", 0, 0, 0.5], ["U", "2i", 0.013, 0.5276, 0.2461], ["O", "2i", 0.0647, 0.3016, 0.0244], ["O", "2i", 0.067, 0.3054, 0.4456], ["O", "2i", 0.0713, 0.8663, 0.2298], ["O", "2i", 0.3153, 0.4459, 0.6714], ["O", "2i", 0.3323, 0.9223, 0.4464], ["O", "2i", 0.3407, 0.4795, 0.1682], ["O", "2i", 0.3466, 0.9288, 0.8889]], "relaxed_in": "r²SCAN+U (U = 1 eV on uranium)", "starting_structure": "a guess, made by putting other elements into another crystal's structure, and relaxing or resizing it with learned potentials"}, "values": {"electron_mass_mₑ": 2.5, "electron_masses_by_direction_mₑ": {"at 11° from c": 1.5, "at 10° from b": 1.9, "normal to the bc plane": "over 50"}, "electron_density_of_states_mass_mₑ": 3.2, "effective_density_of_conduction_states_at_300_K_per_cm3": 1.4e+20, "conduction_bottom_at": "zone-boundary point k = (0.5, 0.5, 0)", "distance_to_the_next_conduction_band_of_its_spin_eV": 0.09, "distance_to_the_conduction_bottom_of_the_other_spin_eV": 0.52, "hole_mass_mₑ": "over 50", "hole_masses_by_direction_mₑ": {"at 6° from c": "over 50", "at 22° from the normal to the bc plane": "over 50", "at 10° from the normal to the ac plane": "over 50"}, "hole_density_of_states_mass_mₑ": 17, "effective_density_of_valence_states_at_300_K_per_cm3": 1.8e+21, "valence_top_at": "zone-boundary point k = (0, 0.5, 0)", "distance_to_the_next_valence_band_of_its_spin_eV": 0.2, "distance_to_the_valence_top_of_the_other_spin_eV": 1.26}, "ground_state": {"method": "r²SCAN+U", "program": "dft", "energy_above_hull_meV_per_atom": 0, "magnetic_order": "ferromagnetic", "kind_of_order_is_decided_in_this_method": false}, "notes_on_the_results": {"notes": ["The conduction band comes within 0.02 eV of its bottom at the zone-boundary point k = (0, 0.5, 0) too.", "Electrons, whose edge lies at the zone-boundary point k = (0.5, 0.5, 0): 1.51 mₑ at 11° from c, 1.88 at 10° from b and 4600 normal to the bc plane, with a harmonic mean of 2.51. Their band comes within 0.02 eV of that edge at the zone-boundary point k = (0, 0.5, 0), where the gap counts as direct. Their density-of-states mass, that of one band with both spins which would hold as many carriers as all their valleys do, is 3.22 mₑ. At the edge's own wavevector, the next band of its spin lies 0.09 eV higher. Among the states within 0.1 eV of the edge, that vertical distance is no smaller. The other spin's edge lies about 0.52 eV higher.", "Holes, whose edge lies at the zone-boundary point k = (0, 0.5, 0): 84 mₑ at 6° from c, 330 at 22° from the normal to the bc plane and 720 at 10° from the normal to the ac plane, with a harmonic mean of 180. Their density-of-states mass, that of one band with both spins which would hold as many carriers as all their valleys do, is 17.1 mₑ. At the edge's own wavevector, the next band of its spin lies 0.21 eV lower. Among the states within 0.1 eV of the edge, that vertical distance falls to about 0.20 eV. The other spin's edge lies about 1.26 eV lower.", "The gap of these bands, 1.48 eV, is well under HSE06's, 2.82, so their edges may be other states than the real ones, or have other shapes.", "The remaining notes are on the crystal's structure and ground state.", "The magnetic order is undecided, since the lowest states are too close to rank with confidence.", "The gap depends on the order: in r²SCAN+U and on the same k-points, another state, with opposed spins and no net moment, has a gap that is 0.19 eV wider."], "on_the_method": {"known_error": "We have no test on magnets or on bands as narrow as its holes', whose masses depend strongly on the functional and the U, and whose real carriers often hop as small polarons."}}, "run_times": {"this_property": ["r²SCAN+U single point with band energies, 5 runs (22 atoms, 144 k-points, spin-polarised): from 69 s (bands at 111 k-points) to 11 min (bands at 320 k-points) on 16 vCPUs, summing to 19 min.", "BoltzTraP2, band interpolation and Boltzmann transport (22 atoms, 7 bands, 460 irreducible k-points): 6 s on 4 vCPUs (AMD EPYC).", "Together these used 5.1 vCPU-hours."]}}